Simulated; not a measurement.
{"material": "amorphous Ta₀.₆La₀.₄O₁.₈N₀.₂ on Si", "family": "amorphous insulators on silicon, germanium and other cubic channels", "design": {"channel": "Si", "host": "Ta", "guest": "La", "share": 0.4, "nitrogen": 0.1}, "what": "one periodic stack of amorphous Ta₀.₆La₀.₄O₁.₈N₀.₂ and Si(001), with two interfaces", "formula": "La14Ta21N9O76Si88", "method": "A stack is periodic, with two abrupt interfaces on Si(001), and has no native oxide, interlayer, hydrogen or fixed charge. The insulator has just enough extra anions to take the electrons of the faces' cut bonds. The insulator was melted and quenched between the faces by the learned potential PET-MAD, with every mass set to 25 u, under restraints that keep the channel whole, its back bonds free of anions, the anions apart and the film unpolarised. Then r²SCAN relaxed it for up to about eight steps at one k-point, with the channel's inner planes held, and lined up the two sides by the potentials at their atoms. The insulator's edges are medians over 6 cells of the glass alone, which PET-MAD quenched and r²SCAN relaxed. They are from PBE0 with 1/ε∞ of exact exchange, in one snapshot of PET-MAD's zero-point and 300 K vibrations. The channel's edges are HSE06's at r²SCAN's lattice, with the valence edge raised as spin–orbit coupling raises r²SCAN's. The code is our DFT code, but for the channel's lattice and spin–orbit shift and the glass's ε∞, which are VASP's.", "check_against_measurements": {"summary": "This method failed its check, against internal photoemission from one group on 12 channels and photoemission from seven groups on silicon. Between channels, a change in the insulator's conduction edge over the channel's valence edge was 0.68 eV off (root mean square), where 0.5 was allowed and predicting no change gives 0.70. A change of insulator was 0.69 eV off for electrons, against 0.64, and 0.87 for holes, against 0.92. Without silica, both were about twice as far off as predicting no change. Against internal photoemission, the conduction edges of insulators other than silica lay 0.5 eV too low on silicon, on average, and 0.5 eV too high on germanium. Barriers for holes were 0.7 eV too high on average, and Al₂O₃'s and HfO₂'s on silicon 0.9 to 2.3 eV too high. Nine of the alloy channels weren't compared, SiGe among them. The channel's gap, which the barrier for electrons subtracts, is unchecked, as are the density, the permittivity and the bonds.", "properties": {}}, "caveats": ["The potential feels no long-range field, and it sets where the ions near the interface end up, and so the interface's dipole. Melting eight pairs again in r²SCAN moved their mean barriers by up to 0.7 eV, and the standard errors leave that out.", "A stack has a gap if r²SCAN gives it over 0.3 eV at its one k-point. The others are averaged in, and the mean is unsound if they are the majority.", "By our own rule, a cell is partly crystallised if its cations' strongest Bragg peak is over half a perfect crystal's. Glassy ones have 0.15 to 0.4 of it, and some lie between.", "The hybrid's gaps of these glasses can miss those of real films by about 2 eV either way. Silica's is 9.9 eV against a measured 8.9 (Afanas'ev and Stesmans, 2000)."], "against_photoemission": "This very pair wasn't compared. In the check's Ta₂O₅ on Si, the barrier for holes is 0.53 eV above one group's measured value. Nitrogen moves the valence edge, and this design may miss by another amount.", "this_stack": {"electron_barrier_ev": 1.132, "hole_barrier_ev": 2.762, "r2scan_gap_at_one_k_point_ev": 1.148}, "mean_of_all_stacks": {"electron_barrier_ev": 1.221, "hole_barrier_ev": 2.673, "percent_with_a_gap": 100.0}, "partly_crystallised": false, "strongest_bragg_peak_of_the_cations": 0.236, "mean_atom_of_the_channel_faces": {"bonds_to_insulator_anions": 2.0, "bonds_to_insulator_cations": 0.0, "bonds_along_the_face": 0.0, "share_with_under_four_bonds": 0.0}, "largest_force_left_ev_angstrom": 0.103, "quench_ps": 13.8, "structure_from_learned_potential": {"lattice_angstrom": [[10.88, 0.0, 0.0], [0.0, 10.88, 0.0], [0.0, 0.0, 31.553]], "sites_fractional": [["Si", 0.9766, 0.9709, 0.4283], ["Si", 0.2855, 0.2741, 0.4284], ["Si", 0.017, 0.5097, 0.4316], ["Si", 0.2128, 0.7269, 0.4295], ["Si", 0.5114, 0.016, 0.4273], ["Si", 0.7189, 0.2208, 0.4364], ["Si", 0.4738, 0.4765, 0.4319], ["Si", 0.7627, 0.7687, 0.439], ["Si", 0.1298, 0.375, 0.3882], ["Si", 0.3796, 0.1292, 0.3835], ["Si", 0.1181, 0.8701, 0.3841], ["Si", 0.37, 0.6236, 0.39], ["Si", 0.6225, 0.3712, 0.3909], ["Si", 0.87, 0.1258, 0.3916], ["Si", 0.625, 0.8682, 0.3904], ["Si", 0.869, 0.6229, 0.3923], ["Si", 0.9991, 0.2488, 0.3471], ["Si", 0.2489, 0.9994, 0.3442], ["Si", 0.991, 0.7428, 0.3443], ["Si", 0.2499, 0.5004, 0.3445], ["Si", 0.5049, 0.2534, 0.3431], ["Si", 0.7481, 0.9984, 0.3464], ["Si", 0.4979, 0.7477, 0.3466], ["Si", 0.7485, 0.498, 0.3474], ["Si", 0.125, 0.125, 0.3017], ["Si", 0.375, 0.375, 0.3017], ["Si", 0.125, 0.625, 0.3017], ["Si", 0.375, 0.875, 0.3017], ["Si", 0.625, 0.125, 0.3017], ["Si", 0.875, 0.375, 0.3017], ["Si", 0.625, 0.625, 0.3017], ["Si", 0.875, 0.875, 0.3017], ["Si", 0.0, 0.0, 0.2586], ["Si", 0.25, 0.25, 0.2586], ["Si", 0.0, 0.5, 0.2586], ["Si", 0.25, 0.75, 0.2586], ["Si", 0.5, 0.0, 0.2586], ["Si", 0.75, 0.25, 0.2586], ["Si", 0.5, 0.5, 0.2586], ["Si", 0.75, 0.75, 0.2586], ["Si", 0.125, 0.375, 0.2155], ["Si", 0.375, 0.125, 0.2155], ["Si", 0.125, 0.875, 0.2155], ["Si", 0.375, 0.625, 0.2155], ["Si", 0.625, 0.375, 0.2155], ["Si", 0.875, 0.125, 0.2155], ["Si", 0.625, 0.875, 0.2155], ["Si", 0.875, 0.625, 0.2155], ["Si", 0.0, 0.25, 0.1724], ["Si", 0.25, 0.0, 0.1724], ["Si", 0.0, 0.75, 0.1724], ["Si", 0.25, 0.5, 0.1724], ["Si", 0.5, 0.25, 0.1724], ["Si", 0.75, 0.0, 0.1724], ["Si", 0.5, 0.75, 0.1724], ["Si", 0.75, 0.5, 0.1724], ["Si", 0.125, 0.125, 0.1293], ["Si", 0.375, 0.375, 0.1293], ["Si", 0.125, 0.625, 0.1293], ["Si", 0.375, 0.875, 0.1293], ["Si", 0.625, 0.125, 0.1293], ["Si", 0.875, 0.375, 0.1293], ["Si", 0.625, 0.625, 0.1293], ["Si", 0.875, 0.875, 0.1293], ["Si", 0.0029, 0.996, 0.0842], ["Si", 0.2519, 0.2493, 0.0857], ["Si", 0.9908, 0.5075, 0.0869], ["Si", 0.2473, 0.7535, 0.0851], ["Si", 0.495, 0.0049, 0.0862], ["Si", 0.7535, 0.2464, 0.0869], ["Si", 0.502, 0.4965, 0.0852], ["Si", 0.754, 0.7458, 0.0849], ["Si", 0.1159, 0.376, 0.0493], ["Si", 0.3739, 0.129, 0.0386], ["Si", 0.1215, 0.8715, 0.0373], ["Si", 0.3752, 0.6253, 0.044], ["Si", 0.6296, 0.3661, 0.0426], ["Si", 0.8813, 0.1266, 0.0428], ["Si", 0.6302, 0.8816, 0.0473], ["Si", 0.8701, 0.6209, 0.0364], ["Si", 0.9947, 0.2675, 0.0008], ["Si", 0.2702, 0.9816, 0.9958], ["Si", 0.019, 0.7211, 0.9921], ["Si", 0.2217, 0.5086, 0.0064], ["Si", 0.5312, 0.222, 0.9964], ["Si", 0.7366, 0.0174, 0.0033], ["Si", 0.4928, 0.7767, 0.0054], ["Si", 0.7738, 0.4565, 0.9952], ["O", 0.283, 0.4287, 0.9687], ["La", 0.4783, 0.5249, 0.9531], ["O", 0.7147, 0.5626, 0.5503], ["O", 0.377, 0.2246, 0.7013], ["N", 0.3793, 0.3725, 0.4548], ["O", 0.728, 0.8164, 0.6486], ["O", 0.4955, 0.7354, 0.5551], ["O", 0.7799, 0.0859, 0.8924], ["O", 0.2623, 0.9975, 0.9423], ["O", 0.4923, 0.2791, 0.95], ["O", 0.2478, 0.1815, 0.4682], ["N", 0.3851, 0.8779, 0.9893], ["Ta", 0.6568, 0.8694, 0.7601], ["Ta", 0.264, 0.6985, 0.7149], ["O", 0.252, 0.2807, 0.5971], ["N", 0.254, 0.4256, 0.8788], ["O", 0.9794, 0.3801, 0.782], ["O", 0.6969, 0.467, 0.9513], ["La", 0.8793, 0.4069, 0.5318], ["La", 0.4416, 0.9513, 0.5649], ["O", 0.6062, 0.4023, 0.7476], ["Ta", 0.8462, 0.7631, 0.6982], ["N", 0.7472, 0.2392, 0.5744], ["Ta", 0.0035, 0.5918, 0.6358], ["O", 0.307, 0.6729, 0.9305], ["O", 0.518, 0.145, 0.7725], ["Ta", 0.5465, 0.2982, 0.7911], ["Ta", 0.9096, 0.7682, 0.8143], ["La", 0.0562, 0.2355, 0.6195], ["N", 0.2382, 0.0241, 0.5333], ["O", 0.0631, 0.0186, 0.4691], ["O", 0.4082, 0.6759, 0.6848], ["La", 0.9843, 0.0015, 0.7435], ["O", 0.1768, 0.0721, 0.6578], ["O", 0.2324, 0.8111, 0.4744], ["O", 0.9473, 0.7809, 0.7516], ["O", 0.8016, 0.9382, 0.9652], ["O", 0.527, 0.8457, 0.8003], ["O", 0.839, 0.8194, 0.8696], ["Ta", 0.6497, 0.2535, 0.6244], ["O", 0.3495, 0.6357, 0.8352], ["N", 0.883, 0.6028, 0.6795], ["N", 0.8544, 0.0271, 0.5215], ["O", 0.1988, 0.8639, 0.6997], ["La", 0.3401, 0.6355, 0.6071], ["O", 0.0495, 0.7016, 0.837], ["O", 0.7874, 0.9047, 0.7966], ["O", 0.4253, 0.9728, 0.468], ["O", 0.3264, 0.7691, 0.7648], ["O", 0.8793, 0.8673, 0.4459], ["La", 0.5965, 0.5403, 0.6966], ["La", 0.3352, 0.035, 0.7358], ["O", 0.5385, 0.9381, 0.7167], ["Ta", 0.0201, 0.0405, 0.5355], ["O", 0.9736, 0.88, 0.674], ["O", 0.1466, 0.1307, 0.7491], ["La", 0.2544, 0.2421, 0.9242], ["Ta", 0.862, 0.9481, 0.9084], ["O", 0.8864, 0.3612, 0.9826], ["O", 0.1902, 0.1428, 0.8604], ["O", 0.2857, 0.9579, 0.8114], ["O", 0.4816, 0.2379, 0.6151], ["Ta", 0.3901, 0.4651, 0.848], ["O", 0.2042, 0.6177, 0.5505], ["Ta", 0.6994, 0.1207, 0.5324], ["O", 0.6853, 0.3974, 0.6503], ["Ta", 0.249, 0.0012, 0.4775], ["N", 0.6953, 0.7206, 0.7332], ["La", 0.1185, 0.6089, 0.8983], ["La", 0.8175, 0.8031, 0.5508], ["O", 0.2355, 0.8402, 0.8776], ["Ta", 0.0977, 0.6923, 0.5133], ["Ta", 0.3353, 0.3088, 0.6519], ["O", 0.7195, 0.336, 0.8212], ["O", 0.0344, 0.848, 0.5299], ["O", 0.9527, 0.4225, 0.4663], ["O", 0.5006, 0.2917, 0.8515], ["O", 0.6214, 0.1051, 0.4463], ["O", 0.9874, 0.4444, 0.6044], ["O", 0.524, 0.4994, 0.885], ["O", 0.4607, 0.4853, 0.5511], ["O", 0.8273, 0.6128, 0.807], ["O", 0.0289, 0.2131, 0.5452], ["Ta", 0.3637, 0.8326, 0.9275], ["O", 0.2033, 0.5558, 0.7378], ["O", 0.5203, 0.1457, 0.5299], ["Ta", 0.1463, 0.9837, 0.854], ["O", 0.771, 0.9541, 0.7166], ["O", 0.6403, 0.1211, 0.9829], ["O", 0.9499, 0.6192, 0.5228], ["O", 0.7477, 0.2531, 0.4864], ["O", 0.0266, 0.0064, 0.5967], ["O", 0.9206, 0.442, 0.8704], ["Ta", 0.3741, 0.8087, 0.8255], ["Ta", 0.8613, 0.4425, 0.8174], ["N", 0.113, 0.6236, 0.4532], ["O", 0.5477, 0.5532, 0.4689], ["O", 0.7023, 0.1162, 0.6566], ["O", 0.1731, 0.3425, 0.6739], ["O", 0.9904, 0.7558, 0.9436], ["O", 0.6575, 0.9695, 0.5616], ["O", 0.499, 0.9552, 0.6342], ["O", 0.7091, 0.7418, 0.4864], ["O", 0.4657, 0.8489, 0.8794], ["O", 0.5293, 0.7369, 0.9562], ["La", 0.1806, 0.3479, 0.7517], ["O", 0.1631, 0.6393, 0.6563], ["Ta", 0.1277, 0.9186, 0.6419], ["Ta", 0.5659, 0.5992, 0.5267], ["Ta", 0.6379, 0.9546, 0.6668], ["O", 0.3856, 0.3853, 0.7901], ["O", 0.4117, 0.4593, 0.6517], ["O", 0.0242, 0.9435, 0.8134], ["O", 0.1183, 0.6032, 0.9849], ["La", 0.6712, 0.296, 0.898], ["O", 0.9627, 0.7208, 0.6025], ["La", 0.3636, 0.2878, 0.531], ["O", 0.0807, 0.2181, 0.9634], ["O", 0.2529, 0.8472, 0.6095], ["O", 0.026, 0.9879, 0.9001]]}, "structure_after_r2scan": {"lattice_angstrom": [[10.88, 0.0, 0.0], [0.0, 10.88, 0.0], [0.0, 0.0, 31.553]], "sites_fractional": [["Si", 0.9747, 0.9733, 0.4283], ["Si", 0.2856, 0.2789, 0.4265], ["Si", 0.0202, 0.5139, 0.4319], ["Si", 0.2132, 0.733, 0.4291], ["Si", 0.5118, 0.0211, 0.4277], ["Si", 0.7184, 0.2249, 0.4345], ["Si", 0.4743, 0.4817, 0.4302], ["Si", 0.761, 0.7733, 0.4376], ["Si", 0.1289, 0.3785, 0.3881], ["Si", 0.3806, 0.1322, 0.3831], ["Si", 0.1163, 0.8728, 0.3839], ["Si", 0.3698, 0.6291, 0.3898], ["Si", 0.6217, 0.3743, 0.39], ["Si", 0.87, 0.1281, 0.3913], ["Si", 0.6234, 0.8729, 0.3902], ["Si", 0.8688, 0.624, 0.3933], ["Si", 0.0002, 0.2504, 0.3466], ["Si", 0.2497, 0.0004, 0.3442], ["Si", 0.9904, 0.7426, 0.3443], ["Si", 0.2508, 0.5022, 0.3444], ["Si", 0.5063, 0.2547, 0.3423], ["Si", 0.7486, 0.0001, 0.346], ["Si", 0.4987, 0.7497, 0.346], ["Si", 0.7499, 0.4996, 0.3468], ["Si", 0.125, 0.125, 0.3017], ["Si", 0.375, 0.375, 0.3017], ["Si", 0.125, 0.625, 0.3017], ["Si", 0.375, 0.875, 0.3017], ["Si", 0.625, 0.125, 0.3017], ["Si", 0.875, 0.375, 0.3017], ["Si", 0.625, 0.625, 0.3017], ["Si", 0.875, 0.875, 0.3017], ["Si", 0.0, 0.0, 0.2586], ["Si", 0.25, 0.25, 0.2586], ["Si", 0.0, 0.5, 0.2586], ["Si", 0.25, 0.75, 0.2586], ["Si", 0.5, 0.0, 0.2586], ["Si", 0.75, 0.25, 0.2586], ["Si", 0.5, 0.5, 0.2586], ["Si", 0.75, 0.75, 0.2586], ["Si", 0.125, 0.375, 0.2155], ["Si", 0.375, 0.125, 0.2155], ["Si", 0.125, 0.875, 0.2155], ["Si", 0.375, 0.625, 0.2155], ["Si", 0.625, 0.375, 0.2155], ["Si", 0.875, 0.125, 0.2155], ["Si", 0.625, 0.875, 0.2155], ["Si", 0.875, 0.625, 0.2155], ["Si", 0.0, 0.25, 0.1724], ["Si", 0.25, 0.0, 0.1724], ["Si", 0.0, 0.75, 0.1724], ["Si", 0.25, 0.5, 0.1724], ["Si", 0.5, 0.25, 0.1724], ["Si", 0.75, 0.0, 0.1724], ["Si", 0.5, 0.75, 0.1724], ["Si", 0.75, 0.5, 0.1724], ["Si", 0.125, 0.125, 0.1293], ["Si", 0.375, 0.375, 0.1293], ["Si", 0.125, 0.625, 0.1293], ["Si", 0.375, 0.875, 0.1293], ["Si", 0.625, 0.125, 0.1293], ["Si", 0.875, 0.375, 0.1293], ["Si", 0.625, 0.625, 0.1293], ["Si", 0.875, 0.875, 0.1293], ["Si", 0.0032, 0.9954, 0.0844], ["Si", 0.2529, 0.2487, 0.0866], ["Si", 0.9913, 0.5068, 0.0873], ["Si", 0.2488, 0.7538, 0.0852], ["Si", 0.497, 0.0039, 0.0858], ["Si", 0.7544, 0.2456, 0.0867], ["Si", 0.5035, 0.4961, 0.0856], ["Si", 0.7561, 0.7447, 0.0852], ["Si", 0.1184, 0.3759, 0.0507], ["Si", 0.3759, 0.1325, 0.039], ["Si", 0.1235, 0.8723, 0.0373], ["Si", 0.38, 0.6271, 0.0446], ["Si", 0.6303, 0.3667, 0.0426], ["Si", 0.8836, 0.1267, 0.0425], ["Si", 0.6351, 0.8806, 0.0471], ["Si", 0.8721, 0.6207, 0.0366], ["Si", 0.9976, 0.2706, 0.0017], ["Si", 0.2739, 0.9837, 0.9976], ["Si", 0.0258, 0.717, 0.9938], ["Si", 0.2282, 0.5077, 0.009], ["Si", 0.5334, 0.2244, 0.9959], ["Si", 0.7382, 0.0184, 0.003], ["Si", 0.4957, 0.7789, 0.0058], ["Si", 0.7745, 0.4573, 0.9961], ["O", 0.2933, 0.4254, 0.9728], ["La", 0.4794, 0.5266, 0.951], ["O", 0.7091, 0.5757, 0.5496], ["O", 0.3636, 0.2484, 0.7031], ["N", 0.378, 0.3789, 0.4526], ["O", 0.731, 0.8352, 0.649], ["O", 0.4915, 0.7507, 0.5529], ["O", 0.778, 0.0995, 0.8889], ["O", 0.2677, 0.0025, 0.9441], ["O", 0.4957, 0.2793, 0.949], ["O", 0.2468, 0.1891, 0.467], ["N", 0.3876, 0.8801, 0.9914], ["Ta", 0.6615, 0.8838, 0.7592], ["Ta", 0.27, 0.7143, 0.7125], ["O", 0.255, 0.2982, 0.5955], ["N", 0.2678, 0.4372, 0.883], ["O", 0.9782, 0.3848, 0.7815], ["O", 0.6989, 0.4692, 0.9519], ["La", 0.874, 0.4222, 0.5311], ["La", 0.4413, 0.9677, 0.5644], ["O", 0.5802, 0.4187, 0.7399], ["Ta", 0.8546, 0.7799, 0.6969], ["N", 0.7407, 0.2516, 0.5721], ["Ta", 0.0045, 0.6062, 0.6329], ["O", 0.3109, 0.6816, 0.9336], ["O", 0.5111, 0.1531, 0.7685], ["Ta", 0.5334, 0.3106, 0.7841], ["Ta", 0.9113, 0.7747, 0.8135], ["La", 0.058, 0.2512, 0.6171], ["N", 0.2388, 0.0358, 0.5327], ["O", 0.0618, 0.0266, 0.4683], ["O", 0.4133, 0.6939, 0.6813], ["La", 0.9783, 0.0185, 0.7472], ["O", 0.188, 0.0896, 0.6555], ["O", 0.2301, 0.8179, 0.4741], ["O", 0.9523, 0.7927, 0.7511], ["O", 0.8006, 0.9454, 0.9627], ["O", 0.5357, 0.8477, 0.8], ["O", 0.8394, 0.8267, 0.8683], ["Ta", 0.6519, 0.2697, 0.6238], ["O", 0.3559, 0.6447, 0.8353], ["N", 0.889, 0.6199, 0.6783], ["N", 0.8554, 0.0436, 0.5214], ["O", 0.206, 0.8792, 0.6978], ["La", 0.3386, 0.648, 0.6032], ["O", 0.0507, 0.7075, 0.8361], ["O", 0.7945, 0.9177, 0.7956], ["O", 0.4249, 0.9793, 0.4685], ["O", 0.3324, 0.7802, 0.7632], ["O", 0.8778, 0.8706, 0.4478], ["La", 0.6002, 0.5644, 0.6918], ["La", 0.3326, 0.0484, 0.7332], ["O", 0.5419, 0.9511, 0.7158], ["Ta", 0.0211, 0.0546, 0.5344], ["O", 0.9792, 0.9003, 0.6743], ["O", 0.1451, 0.1419, 0.7485], ["La", 0.2602, 0.2458, 0.9267], ["Ta", 0.8562, 0.9606, 0.9057], ["O", 0.8884, 0.3634, 0.9841], ["O", 0.1961, 0.1437, 0.8635], ["O", 0.2875, 0.9612, 0.8131], ["O", 0.4827, 0.2504, 0.6185], ["Ta", 0.395, 0.4711, 0.8477], ["O", 0.1888, 0.6254, 0.5517], ["Ta", 0.6958, 0.1355, 0.5292], ["O", 0.6894, 0.4174, 0.6468], ["Ta", 0.2482, 0.0101, 0.4771], ["N", 0.7031, 0.7375, 0.7323], ["La", 0.1306, 0.6308, 0.899], ["La", 0.8168, 0.8194, 0.5467], ["O", 0.235, 0.8431, 0.8807], ["Ta", 0.0933, 0.7046, 0.5118], ["Ta", 0.3351, 0.3255, 0.6506], ["O", 0.7075, 0.3423, 0.8073], ["O", 0.0346, 0.8611, 0.5293], ["O", 0.9637, 0.4269, 0.4682], ["O", 0.5021, 0.3064, 0.846], ["O", 0.623, 0.1087, 0.4479], ["O", 0.9815, 0.4575, 0.6022], ["O", 0.5341, 0.5059, 0.883], ["O", 0.4549, 0.504, 0.5483], ["O", 0.8283, 0.6193, 0.8066], ["O", 0.032, 0.227, 0.544], ["Ta", 0.3705, 0.8398, 0.9286], ["O", 0.2068, 0.5717, 0.7344], ["O", 0.5162, 0.164, 0.5297], ["Ta", 0.1491, 0.9862, 0.8564], ["O", 0.7735, 0.9737, 0.717], ["O", 0.6378, 0.1185, 0.984], ["O", 0.9411, 0.6366, 0.5183], ["O", 0.7483, 0.2648, 0.4839], ["O", 0.0307, 0.0217, 0.596], ["O", 0.8707, 0.4159, 0.8679], ["Ta", 0.3825, 0.8165, 0.8245], ["Ta", 0.8486, 0.4446, 0.812], ["N", 0.115, 0.6292, 0.4525], ["O", 0.5488, 0.5571, 0.4673], ["O", 0.7118, 0.138, 0.6575], ["O", 0.1686, 0.3622, 0.6705], ["O", 0.9997, 0.7494, 0.9447], ["O", 0.6543, 0.9802, 0.5558], ["O", 0.5071, 0.9842, 0.6334], ["O", 0.7003, 0.7483, 0.4845], ["O", 0.4672, 0.8602, 0.8791], ["O", 0.5314, 0.7435, 0.956], ["La", 0.1791, 0.3628, 0.7471], ["O", 0.1633, 0.6575, 0.6531], ["Ta", 0.134, 0.9368, 0.6408], ["Ta", 0.5648, 0.616, 0.5237], ["Ta", 0.6436, 0.9761, 0.6668], ["O", 0.3715, 0.3951, 0.7891], ["O", 0.4091, 0.4764, 0.6491], ["O", 0.028, 0.9498, 0.8151], ["O", 0.1252, 0.5998, 0.9868], ["La", 0.6788, 0.3128, 0.8926], ["O", 0.9544, 0.7329, 0.6003], ["La", 0.3595, 0.3043, 0.528], ["O", 0.0826, 0.2235, 0.9636], ["O", 0.2582, 0.8641, 0.6081], ["O", 0.0224, 0.9933, 0.901]]}, "definitions": "The barrier for holes is the channel's valence edge less the insulator's, and that for electrons is the insulator's conduction edge less the channel's. By our own rule, the glass's valence edge passes over one filled level for every 20 anions, which in oxides usually puts it 0.2 to 0.7 eV under the highest, and with nitrogen can put it further. Its conduction edge passes over up to as many empty levels that are spread over fewer than ten atoms.", "run_times": ["r²SCAN and HSE06 on the channel's crystal in our DFT code (8 atoms): 26 s on 16 vCPUs (Intel Xeon).", "melt, quench and vibrations of the glass with PET-MAD, 6 runs (96 atoms): 1,421 to 2,317 s each on 4 vCPUs (AMD EPYC).", "r²SCAN relaxation of the glass in our DFT code, 6 runs (96 atoms): 282 to 469 s each on 16 vCPUs (AMD EPYC, Intel Xeon).", "levels of the glass in our DFT code, once with HSE06 and twice with dielectric-dependent PBE0, 6 runs (96 atoms): 213 to 388 s each on 16 vCPUs (AMD EPYC).", "melt and quench of the insulator on the channel with PET-MAD, 10 runs (208 atoms): 756 to 1,163 s each on 16 vCPUs (AMD EPYC).", "r²SCAN relaxation of the stack in our DFT code, 10 runs (208 atoms): 144 to 258 s each on 16 vCPUs (AMD EPYC, Intel Xeon)."]}